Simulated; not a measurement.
{"formula": "TlBH4", "space_group": "F-43m", "property": "effective masses", "method": {"name": "r²SCAN without spin–orbit coupling or phonons, as the bare bands' conductivity masses, averaged over each edge's carriers at 300 K", "program": "The DFT code and BoltzTraP2 26.3.1", "known_error": "Without spin–orbit coupling, masses in compounds of Tl, Pb, Bi, Po or At can be far off, and in our tests on two lead chalcogenides were about four times the measured ones or more."}, "notes": ["The distance to the next band is the least at one k-point, among the states within 0.1 eV of the edge.", "Spin–orbit coupling on its heavy atoms can change the masses markedly.", "The remaining notes are on the crystal's structure and ground state.", "The gap in r²SCAN is typically 20 to 30% too narrow, by our tests.", "With spin–orbit coupling a gap in r²SCAN is usually too narrow, so it needn't be nearer the real one than the gap without."], "values": {"electron_mass_mₑ": 1.1, "electron_density_of_states_mass_mₑ": 3.2, "effective_density_of_conduction_states_at_300_K_per_cm3": 1.4e+20, "conduction_bottom_at": "L", "distance_to_the_next_conduction_band_eV": 1.19, "hole_mass_mₑ": 1.2, "hole_density_of_states_mass_mₑ": 3.2, "effective_density_of_valence_states_at_300_K_per_cm3": 1.4e+20, "valence_top_at": "L", "distance_to_the_next_valence_band_eV": 1.07}, "structure": {"cell": {"a": 6.784}, "sites": [["Tl", "4a", 0, 0, 0], ["B", "4b", 0.5, 0.5, 0.5], ["H", "16e", 0.3955, 0.3955, 0.3955]], "relaxed_in": "r²SCAN", "starting_structure": "a calculated one, made by putting other elements into a structure from the Materials Project or the Crystallography Open Database and relaxing it with the learned potential PET-OMat"}, "ground_state": {"method": "r²SCAN", "program": "dft", "energy_above_hull_meV_per_atom": 8, "magnetic_order": "none"}, "run_times": {"this_property": ["r²SCAN single point with band energies, 5 runs (6 atoms, 5×5×5 k-mesh): from 7 s (bands at 35 k-points) to 19 s (bands at 320 k-points) on 4 vCPUs (Intel Xeon), summing to 58 s.", "BoltzTraP2, band interpolation and Boltzmann transport (6 atoms, 2 bands, 377 irreducible k-points): 6 s on 4 vCPUs (AMD EPYC).", "Together these used 4.3 vCPU-minutes."]}}